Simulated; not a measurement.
{"property": "migration barrier of a dopant or an impurity", "host": "Ge", "host_structure": "diamond-cubic", "guest": "As", "defect": "interstitial As", "charge": 1, "unpaired_electrons": 0, "choice_of_charge": "A rough first look in r²SCAN tried the charges +3, +1, 0 and −1. This one was taken as the lowest of those over part of the gap. It needn't be the stable one at a given Fermi level.", "definition": "The highest point of the lowest path that was found on which the guest can travel without end in at least one direction, counted from the defect's lowest form (a form is a relaxed local minimum), at a fixed charge and spin. As for diffusion in equilibrium, the path needn't pass through that form, though a guest that starts there has to get out of it first. The guest may take a host atom's site while that atom stays beside it (within 3.3 Å for the lowest form, unless the path has a lower one, and about 4.7 Å on the way, or 0.3 Å more in the larger cell). It leaves out the energy to form the defect, and any trapping at others.", "method": "Plane-wave PAW DFT in our DFT code, on the host's r²SCAN lattice, with the supercell fixed and all atoms free. Forms were relaxed from many starts and joined by climbing-image elastic bands, in r²SCAN at 420 eV, in 64 sites with 2×2×2 k-points. The search then went on from its low forms and hops in 216 sites with one mean-value k-point. In all it took 110 relaxations and 63 bands in r²SCAN. r²SCAN's barrier is from single points on the deciding structures, at 520 eV with 2×2×2 k-points. HSE06's adds to each of those the change from r²SCAN to HSE06 in the 64-site cell, where both relaxed the forms and the bands. HSE06 had no search of its own. The barrier has no spin polarisation. Single points at 420 eV, with the searches' k-points, then tested the lowest form and the highest saddle against r²SCAN's triplet and, if that lay under 2.5 eV above, against a start with opposite spins. Warnings about magnetism can come from those. A charged cell has a uniform background, and no correction, which would nearly cancel in a barrier. There is no zero-point, thermal, spin–orbit or added dispersion term.", "known_errors": "Against measured barriers of interstitials, r²SCAN missed 13 in covalent semiconductors, mostly silicon, by 0.11 eV on average (at worst 0.75 too low); 5 of H, Li and He in TiO₂, SnO₂ and In₂O₃ by 0.42 eV on average (at worst 1.15 too low); and 10 loosely measured ones, most in nitrides, by 0.43 eV on average (at worst 1.15 too low). HSE06 did about as well. None was of a halogen or in HfO₂, ZrO₂ or Al₂O₃, and a measured barrier can include trapping or be along a harder direction. The search can miss a lower form or path. A second one, with other random starts and twice the effort, moved 3 of 97 barriers by over 0.1 eV. VASP, on the same structures, came within 0.02 eV of 18 r²SCAN barriers of closed-shell defects in hosts with a gap, on average, and 0.11 at worst.", "migration_barrier_eV": {"r2SCAN": 0.2, "HSE06": 0.21}, "r2SCAN_barrier_is_for_travel": "in all three dimensions", "directions": {"about": "These are r²SCAN's as relaxed, and those by extent count from form A. Directions and planes are in the conventional cell, and stand for their equivalents, which together may span more dimensions than one path does. All but the lowest had a lighter search, and so are upper bounds.", "r2SCAN_barriers_by_extent_of_travel_eV": {"in all three dimensions": 0.22}}, "path": {"about": "Structures and energies here are r²SCAN's as relaxed, before the final single points, and energies count from form A. A letter stands for all of a form's copies by symmetry, and a hop may be taken either way. Up to five of the lowest forms are listed, with those on the path. Other atoms than those named may lie well off their sites. A hop's end can differ from its form's energy, since with few k-points the copies do, and since nearly alike structures count as one form.", "forms": {"A": {"r2SCAN_energy_eV": 0.0, "is": "As between the sites. Nearest to the guest are 3 Ge at 2.29 to 2.42 Å."}, "B": {"r2SCAN_energy_eV": 0.04, "is": "As between the sites. Nearest to the guest are 3 Ge at 2.29 to 2.46 Å."}, "C": {"r2SCAN_energy_eV": 0.1, "is": "As between the sites, with a displaced Ge atom 2.5 Å from it. Nearest to the guest are 4 Ge at 2.44 to 2.60 Å."}, "D": {"r2SCAN_energy_eV": 0.15, "is": "As between the sites. Nearest to the guest are 6 Ge at 2.53 to 2.55 Å."}, "E": {"r2SCAN_energy_eV": 0.21, "is": "As on a site of Ge, with a displaced Ge atom 2.5 Å from it. Nearest to the guest are 4 Ge at 2.48 to 2.51 Å."}}, "hops": [{"hop": 1, "between": ["A", "C"], "largest_moves": "Ge by 1.3 Å and As by 0.5 Å", "r2SCAN_energies_along_it_eV": [0.0, 0.08, 0.22, 0.15, 0.12], "is_the_highest": true}, {"hop": 2, "between": ["A", "A"], "largest_moves": "As by 1.1 Å", "r2SCAN_energies_along_it_eV": [0.0, 0.06, 0.13, 0.06, 0.06]}], "a_sequence_of_hops_that_repeats": [1, 1, 2], "at_the_highest_saddle": "Nearest to the guest are 3 Ge at 2.37 to 2.56 Å and 1 Ge at 2.95 Å."}, "r2SCAN_as_relaxed_by_sites_in_the_supercell_eV": {"64": 0.22, "216": 0.22, "64, for the larger cell's form and saddle": 0.2}, "structures": {"about": "The cells are the host's r²SCAN ones. The atoms are those within 4.5 Å of the guest, in Å from it, as r²SCAN relaxed them. The saddle needn't lie beside the lowest form.", "space_group": "Fd-3m (227)", "conventional_cell_ang": [[5.675, 0.0, 0.0], [0.0, 5.675, 0.0], [0.0, 0.0, 5.675]], "supercell_ang": [[0.0, -17.025, 0.0], [-17.025, 0.0, 0.0], [0.0, 0.0, -17.025]], "lowest_form": ["As 0.00 0.00 0.00", "Ge -0.57 0.56 -2.15", "Ge 0.92 2.19 0.47", "Ge -2.19 -0.93 0.47", "Ge -0.63 -2.37 1.74", "Ge 2.37 0.63 1.75", "Ge 0.83 -0.83 3.05", "Ge 2.19 -2.19 -1.25", "Ge 0.99 -0.99 -3.07", "Ge 3.65 -0.79 0.18", "Ge 0.79 -3.65 0.18", "Ge -3.54 0.65 1.70", "Ge -0.65 3.54 1.71", "Ge -2.17 2.17 -2.86", "Ge -2.03 2.03 3.07", "Ge 2.21 3.41 -1.26", "Ge -3.41 -2.21 -1.26"], "highest_saddle": ["As 0.00 0.00 0.00", "Ge -1.49 -0.06 -1.83", "Ge 0.76 2.15 0.72", "Ge -2.29 -0.98 0.60", "Ge 0.66 -1.16 -2.63", "Ge 2.16 0.58 2.01", "Ge -0.77 -2.40 1.95", "Ge 2.05 -2.34 -0.96", "Ge 0.64 -0.89 3.31", "Ge 3.44 -0.87 0.46", "Ge 0.61 -3.77 0.43", "Ge -0.86 3.45 1.95", "Ge 2.02 3.38 -0.97", "Ge -2.41 2.04 -2.55", "Ge -3.69 0.58 1.88", "Ge 1.99 0.52 -3.84", "Ge -3.63 -2.29 -1.09", "Ge -2.24 1.95 3.31"]}, "warnings_in_any_run_including_those_set_aside": {"cutoff_below_recommended": "The cutoff of 420 eV is below the recommended 500 eV.", "neb_end_point": "The last end point has a residual force of 0.1 eV/Å, so the barrier from this end point is underestimated.", "lost_moment": "An atom or the cell lost its initial magnetic moment."}, "run_times": ["a first look at one charge, with several r²SCAN relaxations side by side, in our DFT code (65 atoms): 434 s on 16 vCPUs (AMD EPYC).", "a stretch of the search, which is many r²SCAN relaxations and elastic bands, in our DFT code, 7 runs (65 atoms): 786 to 6,606 s each on 16 vCPUs (AMD EPYC).", "r²SCAN single point, in our DFT code, 2 runs (65 atoms): 70 to 81 s each on 16 vCPUs (AMD EPYC).", "a stretch of the search, which is many r²SCAN relaxations and elastic bands, in our DFT code (217 atoms): 5,276 s on 32 vCPUs (AMD EPYC).", "r²SCAN single point, at the higher cutoff and on the finer mesh, in our DFT code, 5 runs (217 atoms): 562 to 609 s each on 16 vCPUs (AMD EPYC).", "relaxations in r²SCAN and then in HSE06, in our DFT code, 3 runs (65 atoms): 324 to 372 s each on 16 vCPUs (AMD EPYC).", "elastic bands in r²SCAN and then in HSE06, with their ends' relaxations, in our DFT code, 2 runs (65 atoms): 1,401 to 1,898 s each on 16 vCPUs (AMD EPYC).", "HSE06 single point, in our DFT code (65 atoms): 275 s on 16 vCPUs (AMD EPYC).", "r²SCAN single points that test a closed shell against spin-polarised states, in our DFT code (217 atoms): 678 s on 32 vCPUs (AMD EPYC).", "r²SCAN and HSE06 single points that test a closed shell against spin-polarised states, in our DFT code, 2 runs (65 atoms): 2,167 to 4,825 s each on 16 vCPUs (AMD EPYC, Intel Xeon)."]}